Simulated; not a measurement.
{"formula": "La4CoMn3O12", "space_group": "P-1", "property": "magnetic moments under pressure", "method": {"name": "r²SCAN+U (U = 2.3 eV on Co and 1.7 eV on Mn), from cells of slightly less and more volume with the shape and atoms relaxed, at 0 K", "program": "dft", "known_error": "In our tests of r²SCAN on three strongly magnetic metals, the net moment's fall with pressure was within 12% of the measured one in two of them, but three times too small in YFe₂, and in 29 crystals whose d ln m/d ln V was 1 or more, another meta-GGA found no magnetic order in half, and typically differed by a factor of two in the rest."}, "notes": ["The remaining notes are on the crystal's structure and ground state.", "r²SCAN+U can choose the wrong magnetic order, or give one to a crystal that really has none."], "caution": "Some of these results are doubtful; see the notes after them.", "values": {"log_moment_slope_with_log_volume": null, "hydrostatic_bulk_modulus_GPa": null}, "structure": {"cell": {"a": 5.526, "b": 5.563, "c": 7.825, "alpha": 89.8, "beta": 90.16, "gamma": 90.67}, "sites": [["La", "2i", 0.0101, 0.4643, 0.2475], ["La", "2i", 0.4965, 0.9689, 0.248], ["Co", "1a", 0, 0, 0], ["Mn", "1b", 0, 0, 0.5], ["Mn", "1e", 0.5, 0.5, 0], ["Mn", "1h", 0.5, 0.5, 0.5], ["O", "2i", 0.0688, 0.9897, 0.7416], ["O", "2i", 0.2285, 0.7043, 0.4615], ["O", "2i", 0.2317, 0.7117, 0.037], ["O", "2i", 0.2814, 0.2112, 0.4611], ["O", "2i", 0.2902, 0.2291, 0.0401], ["O", "2i", 0.4249, 0.4871, 0.7586]], "relaxed_in": "r²SCAN+U (U = 2.3 eV on Co and 1.7 eV on Mn)", "starting_structure": "a guess, made by putting other elements into another crystal's structure, and relaxing or resizing it with learned potentials"}, "ground_state": {"method": "r²SCAN+U", "program": "dft", "energy_above_hull_meV_per_atom": 0, "magnetic_order": "ferromagnetic", "kind_of_order_is_decided_in_this_method": false}, "notes_on_the_results": {"notes": ["Under pressure the cell's shape doesn't follow smoothly, so the numbers that follow may be far off, and don't count as results. With 2% less and more volume (steps of 0.02 in ln V), and the shape and atoms relaxed, in the same magnetic order, the pressure changes by +3.27 and −3.02 GPa, which is a bulk modulus of 157 GPa. Each 1% of volume changes a by 0.24%, b by 0.42% and c by 0.34%, and the angles too. The integral of the spin density's size, which is 0.74 μB per atom, changes by −0.20% when squeezed and by +0.35% when stretched, so d ln m/d ln V is 0.14. The net moment doesn't change.", "Its elastic constants didn't settle whether the structure is mechanically stable, and these results are for it with its symmetry kept.", "The remaining notes are on the crystal's structure and ground state.", "The gap depends on the magnetic order: on the k-points of the final runs in r²SCAN+U, an order with opposed spins at +17.8 meV per Co or Mn atom has a gap of about 0.5 eV, where the given order has none.", "The crystal comes out as a metal with its U, which suits insulators: a U favours moments, and an order of charges or orbitals that would open a gap can be missed."]}, "run_times": {"this_property": ["r²SCAN+U relaxation in a fixed cell, 11 runs (20 atoms, 378 k-points, spin-polarised): from 2.8 min (4 steps) to 14 min (18 steps) on 16 vCPUs, summing to 63 min."]}}